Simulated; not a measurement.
{"formula": "NaIn3F6", "space_group": "Fm-3m", "property": "spin–orbit splittings at the band edges", "method": {"name": "r²SCAN with spin–orbit coupling", "program": "dft", "known_error": "In our tests on 11 semiconductors with no atom heavier than tellurium, r²SCAN's split-off energies were typically 5% under the measured ones (in Carrier and Wei, arXiv:cond-mat/0403409), while its gaps are usually too narrow, and its spin splittings have had only one test against measurement (Sakano et al., arXiv:1205.3005)."}, "notes": ["The bands, and so the gap, were made self-consistent with spin–orbit coupling, with no atom moved.", "The crystal has an inversion, which with time reversal keeps every level twofold, so no band's spins are split.", "The remaining notes are on the crystal's structure and ground state.", "The gap of a halide in r²SCAN is typically 25 to 35% too narrow, by our tests."], "structure": {"cell": {"a": 8.644}, "sites": [["Na", "4a", 0, 0, 0], ["In", "4b", 0.5, 0.5, 0.5], ["In", "8c", 0.25, 0.25, 0.25], ["F", "24e", 0.2596, 0, 0]], "relaxed_in": "r²SCAN", "starting_structure": "a calculated one from the Alexandria database"}, "values": {"r²SCAN_gap_without_the_coupling_eV": 3.42, "r²SCAN_gap_with_the_coupling_eV": 3.4, "valence_top_at": "X", "conduction_bottom_at": "X", "valence_spin_splitting_meV": 0, "valence_spin_splitting_coefficient_α_eV_Å": 0, "conduction_spin_splitting_meV": 0, "conduction_spin_splitting_coefficient_α_eV_Å": 0}, "ground_state": {"method": "r²SCAN", "program": "dft", "energy_above_hull_meV_per_atom": 56, "magnetic_order": "none"}, "notes_on_the_results": {"notes": ["Without the coupling, neither edge is a threefold level that lies clear of the other bands, so no split-off energy is given."]}, "run_times": {"this_property": ["r²SCAN+SOC single point with band energies (10 atoms, 4×4×4 k-mesh, with a search for the band edges over many further k-points): 3 s on 16 vCPUs (AMD EPYC)."]}}